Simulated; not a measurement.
{"formula": "Ca2FeAsO6", "space_group": "P4mm", "property": "electric field gradients and quadrupole couplings", "method": {"name": "r²SCAN+U (U = 2.5 eV on Fe)", "program": "dft", "known_error": "In our tests on 74 crystals, none a known magnet or with a U, 83 quadrupole couplings lay typically 10% from the measured ones, but small ones can be far off, and in four salts with nearly degenerate d orbitals Fe's Mössbauer splittings were mostly 1.6 to 3 times too large."}, "notes": ["The gradients are for atoms at rest. Vzz is the tensor's principal value of largest size. A coupling is the size of eQVzz/h, for the isotope's tabulated quadrupole moment Q (Stone, IAEA, INDC(NDS)-0833, 2021). A site's number counts its element's sites in the structure's order.", "The gradients are those of the magnetic state, whose order, uneven filling of the orbitals or slight distortion can give a site a gradient or an asymmetry that the structure's symmetry forbids. Where it makes a site's atoms differ, the largest is given. An NQR line leaves out the hyperfine field of that order, which would split it.", "The remaining notes are on the crystal's structure and ground state.", "In our tests on oxides, the gap in r²SCAN with a U missed measured ones by 0.5 eV on average, and was about as often too wide as too narrow.", "r²SCAN+U can choose the wrong magnetic order, or give one to a crystal that really has none."], "structure": {"cell": {"a": 5.131, "c": 4.551}, "sites": [["Ca", "2c", 0.5, 0, 0], ["Fe", "1a", 0, 0, 0.4586], ["As", "1b", 0.5, 0.5, 0.4426], ["O", "1a", 0, 0, 0.862], ["O", "1b", 0.5, 0.5, 0.8179], ["O", "4d", 0.2627, 0.2627, 0.3371]], "relaxed_in": "r²SCAN+U (U = 2.5 eV on Fe)", "starting_structure": "a calculated one from the Alexandria database"}, "values": {"sites": {"Ca": {"Vzz_1e21_V_per_m2": 1.4, "asymmetry": 0.64, "isotope": "43Ca", "quadrupole_coupling_size_MHz": 1.38, "highest_NQR_line_MHz": 0.283}, "Fe": {"Vzz_1e21_V_per_m2": -2.22, "asymmetry": 0.0}, "As": {"Vzz_1e21_V_per_m2": 1.11, "asymmetry": 0.0, "Vzz_axis": "along c (towards a neighbouring O)", "isotope": "75As", "quadrupole_coupling_size_MHz": 8.31, "highest_NQR_line_MHz": 4.16}, "O1": {"Vzz_1e21_V_per_m2": 1.58, "asymmetry": 0.0, "isotope": "17O", "quadrupole_coupling_size_MHz": 0.978, "highest_NQR_line_MHz": 0.293}, "O2": {"Vzz_1e21_V_per_m2": 11.2, "asymmetry": 0.0, "isotope": "17O", "quadrupole_coupling_size_MHz": 6.91, "highest_NQR_line_MHz": 2.07}, "O3": {"Vzz_1e21_V_per_m2": 11.9, "asymmetry": 0.55, "isotope": "17O", "quadrupole_coupling_size_MHz": 7.4, "highest_NQR_line_MHz": 2.11}}}, "ground_state": {"method": "r²SCAN+U", "program": "dft", "energy_above_hull_meV_per_atom": 126, "magnetic_order": "antiferromagnetic"}, "notes_on_the_results": {"notes": ["By Löwdin's projections, As's p orbital along the axis of Vzz holds 0.66 electrons, and the two across it 0.68 each on average. These counts move charge from anions to cations, so they compare only between sites with like neighbours, and to about 0.03 electron. In our tests an imbalance of under 0.2 electron followed the gradient poorly."]}, "run_times": {"this_property": ["r²SCAN+U single point with electric field gradients (20 atoms, 192 k-points, spin-polarised): 16 s on 16 vCPUs (AMD EPYC).", "r²SCAN+U single point (20 atoms, 192 k-points, spin-polarised): 21 s on 16 vCPUs (AMD EPYC).", "Together these used 9.9 vCPU-minutes."]}}